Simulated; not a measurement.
{"formula": "GeVO2", "space_group": "R-3m", "property": "surface energy and work function", "of": {"face": "(1 0 -1 1)", "terminations": ["Ge, with O at 0.29 Å beneath it as cut", "O, with V at 0.98 Å beneath it as cut"]}, "method": {"name": "r²SCAN on a slab", "program": "dft", "known_error": "In our r²SCAN tests on four faces of Fe and Ni, work functions were 0.25 to 1.0 eV too low, and Fe's mean surface energy matched measurement; other magnets' are untested."}, "notes": ["The slab was started in the crystal's magnetic order, and no other was tried at the face.", "The surface stress is rough: in our test on one face of a metal, it went from 0.8 to 1.9 N/m with the mesh and the thickness.", "The moments are sizes, for each element's outermost atoms, however deep those lie. Each is within a sphere whose radius is about 0.4 of its atom's shortest bond, so a change in that bond at the face changes the value by that alone.", "The cut breaks 10.6 V–O (2.03 Å) and 5.3 Ge–O (2.13 Å) bonds per nm², for the two new faces together.", "The slab's two sides differ, so its energy and stress are their means, and any pair of numbers is in the order of the terminations.", "The slab's atoms weren't shaken in DFT, so any distortion that orders the orbitals at the face may have been missed. In our tests with a U on six faces whose ions have a choice of orbitals, shaking lowered two surface energies, by 12 and 23%.", "The slab is bare and stoichiometric. A learned potential (PET-OMat) chose its cut and starting positions, from which r²SCAN relaxed it, with its middle held. A reconstruction may have been missed, and no other thickness was tried.", "The remaining notes are on the crystal's structure and ground state.", "Without a U, r²SCAN can turn an insulating oxide or halide with moments into a metal.", "r²SCAN can give a metal moments that are too large, or that the real one lacks, and can choose the wrong order."], "caution": "Some of these results are doubtful; see the notes after them.", "values": {"mean_surface_energy_J_per_m2": 0.85, "work_function_eV": [4.05, 4.95], "mean_tensile_surface_stress_averaged_over_directions_N_per_m": -0.5, "outer_atoms_move_out_from_slab_middle_A": [{"Ge": -0.21}, {"O": 0.03}], "moment_within_spheres_of_topmost_atoms_μB": [{"V": 1.42}, {"V": 1.03}], "their_moment_within_spheres_in_the_crystal_μB": [{"V": 1.39}, {"V": 1.39}]}, "structure": {"cell": {"a": 2.924, "c": 19.268}, "sites": [["Ge", "3a", 0, 0, 0], ["V", "3b", 0, 0, 0.5], ["O", "6c", 0, 0, 0.1108]], "relaxed_in": "r²SCAN", "starting_structure": "a calculated one from the Alexandria database", "slab": {"atoms": 24, "thickness_A": 15.2, "surface_cell": {"a": 2.9, "b": 6.65, "gamma": 77.4}}}, "ground_state": {"method": "r²SCAN", "program": "dft", "energy_above_hull_meV_per_atom": 184, "magnetic_order": "antiferromagnetic"}, "notes_on_the_results": {"notes": ["The final run, on a finer mesh than the relaxation's, leaves forces of up to 0.14 eV/Å, so the moves are rough.", "In r²SCAN+U (U = 1 eV on V) the crystal is a metal. Here it's relaxed and cut without the U, which our slabs keep only for closed shells, or for magnets with a clear gap. The slab's d or f electrons may still have settled in other orbitals than the crystal's, which isn't checked directly.", "Another cut of this face gives 0.77 J/m².", "The remaining notes are on the crystal's structure and ground state.", "A distortion to a lower symmetry strains the crystal by up to 1.2%, which is averaged out in the structure that is given."]}, "run_times": {"this_property": ["The learned potential PET-OMat, first guess at the structure, which DFT may not use (8 atoms): 8 s on 4 vCPUs (AMD EPYC).", "The learned potential PET-OMat, screening and relaxations of candidate slabs, 3 runs (at most 96 atoms): from 39 s (1 face) to 2.9 min (12 faces) on 16 vCPUs, summing to 4.6 min.", "r²SCAN relaxation in a fixed cell, 2 runs (spin-polarised, cell with vacuum): 61 s (32 atoms, 52 k-points, 6 steps) and 66 s (16 atoms, 104 k-points, 8 steps) on 16 vCPUs (AMD EPYC).", "r²SCAN single point, 4 runs (spin-polarised): from 51 s (8 atoms, 2,299 k-points) to 2.5 min (32 atoms, 114 k-points, cell with vacuum) on 16 vCPUs (AMD EPYC), summing to 5.3 min.", "r²SCAN relaxation in a fixed cell, 3 runs (spin-polarised, cell with vacuum): from 43 s (40 atoms, 42 k-points, 7 steps) to 5.9 min (48 atoms, 42 k-points, 6 steps) on 16 vCPUs, summing to 8.2 min.", "r²SCAN single point, 5 runs (spin-polarised): from 39 s (16 atoms, 1,170 k-points) to 4.7 min (48 atoms, 90 k-points, cell with vacuum) on 16 vCPUs, summing to 11 min.", "r²SCAN single point (40 atoms, 90 k-points, spin-polarised, cell with vacuum): 6 s on one H100 GPU.", "Together these used 8.3 vCPU-hours and 6 s of an H100.", "These runs were for 5 cuts of its faces together."]}}